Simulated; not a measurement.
{"subject": "A step of wet etching: the Si–H bond of Si(GeH₃)(SiH₃)₂–H, attacked in water by HF₂⁻, with 3 further water molecules", "context": "The cluster is a free molecule that stands for one site of SiGe, with no lattice to hold it. The etchant is met in buffered and dilute HF. Clusters and etchants are crossed systematically, so this needn't be a workable etch, and one step's rate isn't a film's etch rate.", "cluster_smiles": "[SiH3][Si:1]([SiH3])([GeH3])[H:2]", "etchant_smiles": "[F-:3].F", "numbered_atoms": "1 is the centre, 2 leaves it, and 3 or an atom like it attacks. Protons on N, O, S and halogens are free to move, so the names are of the starting forms.", "total_charge": -1, "method": {"search": "A learned potential (OrbMol-v2), with a correction for the solvent that we fitted to DFT, searched at random for the complexes, intermediates and saddles, with protons passing directly or by way of the other molecules. It kept only paths on which the named etchant breaks the named bond, though a water may bind the centre too, and which leave the cluster's other bonds whole. So an attack by another of the molecules, on another bond or on a capping group may be faster. Most of that search ran on a quicker network that we taught to copy the potential, which then refined the lowest. All structures are closed shells, so no path by way of radicals, or of the solid's own electrons and holes, was searched.", "structures_and_vibrations": "B3LYP-D4 in PySCF, in a C-PCM continuum of water with SMD's radii (but at least 2 Å for metals), then converged the lowest candidates, followed each saddle downhill to both its ends by relaxations in short steps, and gave the vibrations, by differences of its forces. Its basis is def2-SVP on H to F, and def2-TZVP on heavier atoms without the main groups' f functions, with diffuse functions on N, chalcogens and halogens. Every structure, vibration and energy here is from DFT or beyond. ", "energies": "Final energies are single points by PySCF, in the def2-TZVPD basis with density fitting, in SMD's continuum of water at 25 °C, with SMD18's radii for Br and I and at least 2 Å for each metal. Elements past Kr have def2's scalar-relativistic core potentials, and there is no other relativity, no spin–orbit coupling and no counterpoise correction. The second continuum is C-PCM, with 1.2 times the van der Waals radii (1.32 Å for H, and at least 2.4 Å for metals) and no surface tensions. The values in a vacuum are on the same structures. There most ions with two or more negative charges don't bind their last electrons, which only the basis holds in. CCSD(T) is a composite estimate of its basis limit in a vacuum, with ωB97M-V's solvation energy added: Hartree–Fock in quadruple zeta, MP2's correlation extrapolated from triple and quadruple zeta (both by PySCF), and Psi4's DLPNO-CCSD(T) less its local MP2 in triple zeta, with its normal cut-offs, but for a tight one on pairs and looser ones on triples. The bases are jun-cc-pV(n+d)Z for H, B to F and Al to Cl, cc-pwCVnZ for the d block, and aug-cc-pwCVnZ less its highest diffuse shell for the heavier p block, with core potentials from Cu on. The d block's outer cores and the heavier p block's d shells are correlated, and other cores are frozen. On 14 small reactions of ours, the local approximation was 0.014 eV (0.6% of their mean size) from canonical CCSD(T) on average, and at most 0.04 eV (3%), and bound every complex a little too weakly.", "charges_and_bond_orders": "Charges, Wiberg's bond orders (both in intrinsic atomic orbitals) and frontier levels are ωB97M-V's in SMD. Atoms are numbered by their lines in that point's own structure, and angles are in degrees.", "free_energies": "A free energy adds to each method's energy the zero-point and thermal terms of a rigid rotor and harmonic oscillator, with Grimme's free-rotor entropy for soft modes, at 1 mol/L. Each state is the lowest arrangement that was found for it, with no symmetry number or entropy of conformers, so values are for one bond. Changes of conformer and of hydrogen bonds, the moves of protons away from an intermediate's centre or within the reactants' and products' complexes, and a metal's uptake of water are all taken to be fast.", "barriers_and_rates": "The barrier is the largest rise in free energy along the path, from the separate reactants, their complex, or any intermediate that is reached before that rise's top. B3LYP-D4, with estimated thermal terms, judges which minima off the path are so reached. But where such a minimum seemed deep enough to raise the barrier, and its way in lay within about 30 kJ/mol of that top, ωB97M-V at 25 °C settles it for all methods. Every method's barrier is along the path that is lowest by ωB97M-V, which needn't be its own lowest. Rates are Eyring's, with no tunnelling or recrossing. The continuum is that of pure water at 25 °C at every temperature, which is a rough stand-in for a hot or concentrated bath, and its own entropy is counted in the energy. Bringing molecules together costs a gas's entropy here, so a barrier from the separate reactants probably grows too fast with temperature, by roughly 15 kJ/mol in 100 K, and these rates give no reliable activation energy."}, "known_errors": "These calculations missed their check against measurements, in every method. On 31 measured rates of molecules in water, ωB97M-V's barriers are 13 kJ/mol (17%) off on average, which is over a hundredfold in rate. It orders 49 of 53 clearly different pairs of molecules' rates rightly, but its differences are about as far off as the measured ones are large. Against 19 etch rates of Si, Ge and their compounds, each taken as one site's barrier, it's 27 kJ/mol (30%) off, and orders only 16 of 21 clear pairs rightly, so it doesn't predict selectivities. Its 22 activation energies are 30 kJ/mol (51%) too low on average. No molecule tested an oxidation, fluoride's attack on Si, or any bond of Si or Ge but Si–O, and nothing tested HfO₂, ZrO₂, a low-k film or any III–V compound but AlN. For Si–Si and Si–H bonds, ωB97M-V's barriers are 4 kJ/mol (5%) off on average against five etch rates of silicon, in baths with no oxidant. In our own tests, three new searches in place of the one, with an earlier and less thorough way of following them up, moved 102 barriers by 4 kJ/mol (6%) on average, 13 of them by over 10, and by at most 26. Converging and vibrating the structures again in a triple-zeta basis on every atom moved 21 smaller cases' barriers by 1.2 kJ/mol (1.4%) on average, and by at most 4. The forces leave out the grid's response. Adding it, on a finer grid, moved 34 structures' free energies by 0.3 kJ/mol on average (0.4% of a typical barrier), and by at most 3.", "separate_reactants": {"about": "The zero of every level is the cluster alone at 1 mol/L, and the etchant together with its waters at 1 mol/L, each in the continuum. The etchant's waters are arranged as in a further search, for forms with fewer hydrogen bonds, whose softer vibrations lower the free energy. ", "cluster": {"centre": "Si2", "centre's_charge": 0.04, "centre's_neighbours": [{"atoms": "Si2–H8", "group": "H, which leaves", "length_ang": 1.491, "bond_order": 0.96, "charge": -0.1}, {"atoms": "Si2–Si1", "group": "SiH₃", "length_ang": 2.345, "bond_order": 1.0, "charge": 0.41, "angle_from_the_leaving_atom": 109}, {"atoms": "Si2–Si3", "group": "SiH₃", "length_ang": 2.345, "bond_order": 1.0, "charge": 0.41, "angle_from_the_leaving_atom": 109}, {"atoms": "Si2–Ge4", "group": "GeH₃", "length_ang": 2.394, "bond_order": 0.99, "charge": 0.25, "angle_from_the_leaving_atom": 109}], "highest_filled_eV": -9.611, "lowest_empty_eV": 1.115}, "etchant_with_its_waters": {"molecules": "HF₂⁻ + 3 H₂O", "highest_filled_eV": -11.33, "imaginary_modes_counted_as_real_per_cm": ["52i"]}}, "mechanism": "direct: no adduct of the new group was found to lie on the path", "lowest_path_found": [{"point": "the reactants' complex", "molecules": "GeSi₃H₁₀ + HF₂⁻ + 3 H₂O", "free_energy_at_25_C_kJ_per_mol": {"ωB97M-V": 41.2, "PBE0-D3(BJ)": 39.1, "r²SCAN-D4": 37.4, "LC-ωPBE-D3(BJ)": 41.7, "ωB97M-V in C-PCM": 46.8}, "energy_without_thermal_terms_by_ωB97M-V_kJ_per_mol": -27.3, "centre": "Si2", "centre's_charge": 0.04, "centre's_neighbours": [{"atoms": "Si2–H5", "group": "H, which leaves", "length_ang": 1.485, "bond_order": 0.96, "charge": -0.09}, {"atoms": "Si2–Si1", "group": "SiH₃", "length_ang": 2.343, "bond_order": 1.0, "charge": 0.41, "angle_from_the_leaving_atom": 109}, {"atoms": "Si2–Si3", "group": "SiH₃", "length_ang": 2.344, "bond_order": 1.0, "charge": 0.41, "angle_from_the_leaving_atom": 110}, {"atoms": "Si2–Ge4", "group": "GeH₃", "length_ang": 2.394, "bond_order": 0.99, "charge": 0.24, "angle_from_the_leaving_atom": 109}]}, {"point": "saddle 1", "what": "Between the two ends of its descents, Si2–F6 forms, Si2–H5 breaks and H20 moves from F7 to H5.", "unstable_mode_per_cm": "937i", "that_mode_mostly_changes": ["H5–H20", "F7–H20"], "free_energy_at_25_C_kJ_per_mol": {"ωB97M-V": 86.8, "PBE0-D3(BJ)": 98.5, "r²SCAN-D4": 92.0, "LC-ωPBE-D3(BJ)": 92.3, "ωB97M-V in C-PCM": 102.1}, "energy_without_thermal_terms_by_ωB97M-V_kJ_per_mol": 61.4, "centre": "Si2", "centre's_charge": 0.49, "centre's_neighbours": [{"atoms": "Si2–H5", "group": "H₂, which leaves", "length_ang": 2.399, "bond_order": 0.06, "charge": -0.15}, {"atoms": "Si2–Si1", "group": "SiH₃", "length_ang": 2.355, "bond_order": 0.97, "charge": 0.41, "angle_from_the_leaving_atom": 75}, {"atoms": "Si2–Si3", "group": "SiH₃", "length_ang": 2.356, "bond_order": 0.97, "charge": 0.4, "angle_from_the_leaving_atom": 71}, {"atoms": "Si2–Ge4", "group": "GeH₃", "length_ang": 2.402, "bond_order": 0.97, "charge": 0.24, "angle_from_the_leaving_atom": 84}, {"atoms": "Si2–F6", "group": "F", "length_ang": 1.7, "bond_order": 0.52, "charge": -0.57, "hydrogen_bonds_accepted": 3, "angle_from_the_leaving_atom": 173}], "other_changing_bonds": [{"atoms": "H5–H20", "length_ang": 0.846, "bond_order": 0.8}, {"atoms": "F7–H20", "length_ang": 1.6, "bond_order": 0.12}]}, {"point": "the products' complex", "molecules": "GeSi₃H₉F₂⁻ + H₂ + 3 H₂O", "free_energy_at_25_C_kJ_per_mol": {"ωB97M-V": -26.4, "PBE0-D3(BJ)": -2.7, "r²SCAN-D4": -20.9, "LC-ωPBE-D3(BJ)": -10.8, "ωB97M-V in C-PCM": -28.4}, "energy_without_thermal_terms_by_ωB97M-V_kJ_per_mol": -76.6, "centre": "Si2", "centre's_charge": 0.65, "centre's_neighbours": [{"atoms": "Si2–H5", "group": "H₂, which leaves", "length_ang": 3.772, "bond_order": 0, "charge": 0.01}, {"atoms": "Si2–Si1", "group": "SiH₃", "length_ang": 2.346, "bond_order": 0.96, "charge": 0.37}, {"atoms": "Si2–Si3", "group": "SiH₃", "length_ang": 2.345, "bond_order": 0.96, "charge": 0.37}, {"atoms": "Si2–Ge4", "group": "GeH₃", "length_ang": 2.396, "bond_order": 0.95, "charge": 0.19}, {"atoms": "Si2–F6", "group": "F", "length_ang": 1.996, "bond_order": 0.27, "charge": -0.64, "hydrogen_bonds_accepted": 2}, {"atoms": "Si2–F7", "group": "F", "length_ang": 1.742, "bond_order": 0.45, "charge": -0.67, "hydrogen_bonds_accepted": 0}]}], "barrier": {"at_25_C_kJ_per_mol": {"ωB97M-V": 86.8, "PBE0-D3(BJ)": 98.5, "r²SCAN-D4": 92.0, "LC-ωPBE-D3(BJ)": 92.3, "ωB97M-V in C-PCM": 102.1}, "range_over_the_methods_kJ_per_mol": 15.3, "that_range_as_percent_of_ωB97M-V's_barrier": 18, "by_ωB97M-V_it_runs": "from the separate reactants to saddle 1", "its_parts_by_ωB97M-V_kJ_per_mol": {"energy_in_a_vacuum": 112.8, "the_continuum": -51.4, "zero_point_energy": -22.3, "thermal_enthalpy": 6.7, "minus_T_times_entropy": 40.9}, "the_same_rise_by_the_structures'_B3LYP-D4_kJ_per_mol": 102.1}, "rates": [{"celsius": 25, "barrier_by_ωB97M-V_kJ_per_mol": 86.8, "log10_of_the_rate_per_second_with_1_mol_per_L_of_etchant": {"ωB97M-V": -2.4, "PBE0-D3(BJ)": -4.5, "r²SCAN-D4": -3.3, "LC-ωPBE-D3(BJ)": -3.4, "ωB97M-V in C-PCM": -5.1}, "log10_of_the_dilute_rate_constant_from_the_separate_reactants_by_ωB97M-V_L_per_mol_s": -2.4}, {"celsius": 80, "barrier_by_ωB97M-V_kJ_per_mol": 94.3, "log10_of_the_rate_per_second_with_1_mol_per_L_of_etchant": {"ωB97M-V": -1.1, "PBE0-D3(BJ)": -2.8, "r²SCAN-D4": -1.8, "LC-ωPBE-D3(BJ)": -1.9, "ωB97M-V in C-PCM": -3.3}}], "another_path": {"mechanism": "associative: the centre takes a new group, and the bond breaks afterwards", "points": ["the reactants' complex", {"point": "saddle 2", "what": "Between the two ends of its descents, Si2–F6 forms.", "unstable_mode_per_cm": "46i", "that_mode_mostly_changes": ["Si2–F6"], "free_energy_at_25_C_kJ_per_mol": {"ωB97M-V": 72.6, "PBE0-D3(BJ)": 74.7, "r²SCAN-D4": 68.8, "LC-ωPBE-D3(BJ)": 83.1, "ωB97M-V in C-PCM": 63.5}, "energy_without_thermal_terms_by_ωB97M-V_kJ_per_mol": 1.7, "centre": "Si2", "centre's_charge": 0.3, "centre's_neighbours": [{"atoms": "Si2–H5", "group": "H, which leaves", "length_ang": 1.485, "bond_order": 0.92, "charge": -0.13}, {"atoms": "Si2–Si1", "group": "SiH₃", "length_ang": 2.338, "bond_order": 0.98, "charge": 0.38, "angle_from_the_leaving_atom": 121}, {"atoms": "Si2–Si3", "group": "SiH₃", "length_ang": 2.339, "bond_order": 0.98, "charge": 0.37, "angle_from_the_leaving_atom": 120}, {"atoms": "Si2–Ge4", "group": "GeH₃", "length_ang": 2.505, "bond_order": 0.81, "charge": 0.04, "angle_from_the_leaving_atom": 93}, {"atoms": "Si2–F6", "group": "F", "length_ang": 2.045, "bond_order": 0.2, "charge": -0.66, "hydrogen_bonds_accepted": 2, "angle_from_the_leaving_atom": 83}]}, {"point": "intermediate 1", "what": "an adduct", "molecules": "GeSi₃H₁₀F⁻ + HF + 3 H₂O", "free_energy_at_25_C_kJ_per_mol": {"ωB97M-V": 69.0, "PBE0-D3(BJ)": 71.1, "r²SCAN-D4": 65.4, "LC-ωPBE-D3(BJ)": 80.3, "ωB97M-V in C-PCM": 59.7}, "energy_without_thermal_terms_by_ωB97M-V_kJ_per_mol": 0.1, "centre": "Si2", "centre's_charge": 0.34, "centre's_neighbours": [{"atoms": "Si2–H5", "group": "H, which leaves", "length_ang": 1.487, "bond_order": 0.92, "charge": -0.13}, {"atoms": "Si2–Si1", "group": "SiH₃", "length_ang": 2.339, "bond_order": 0.98, "charge": 0.37, "angle_from_the_leaving_atom": 121}, {"atoms": "Si2–Si3", "group": "SiH₃", "length_ang": 2.34, "bond_order": 0.98, "charge": 0.36, "angle_from_the_leaving_atom": 121}, {"atoms": "Si2–Ge4", "group": "GeH₃", "length_ang": 2.525, "bond_order": 0.78, "charge": 0.02, "angle_from_the_leaving_atom": 91}, {"atoms": "Si2–F6", "group": "F", "length_ang": 1.978, "bond_order": 0.23, "charge": -0.65, "hydrogen_bonds_accepted": 2, "angle_from_the_leaving_atom": 85}]}, {"point": "saddle 3", "what": "Between the two ends of its descents, Si2–H5 breaks, H20 moves from F7 to O8 and H21 moves from O8 to H5.", "unstable_mode_per_cm": "1058i", "that_mode_mostly_changes": ["O8–H21", "H5–H21"], "free_energy_at_25_C_kJ_per_mol": {"ωB97M-V": 115.6, "PBE0-D3(BJ)": 108.7, "r²SCAN-D4": 95.6, "LC-ωPBE-D3(BJ)": 117.8, "ωB97M-V in C-PCM": 121.6}, "energy_without_thermal_terms_by_ωB97M-V_kJ_per_mol": 62.7, "centre": "Si2", "centre's_charge": 0.45, "centre's_neighbours": [{"atoms": "Si2–H5", "group": "H₂, which leaves", "length_ang": 1.875, "bond_order": 0.31, "charge": -0.28}, {"atoms": "Si2–Si1", "group": "SiH₃", "length_ang": 2.34, "bond_order": 0.97, "charge": 0.38, "angle_from_the_leaving_atom": 81}, {"atoms": "Si2–Si3", "group": "SiH₃", "length_ang": 2.339, "bond_order": 0.97, "charge": 0.39, "angle_from_the_leaving_atom": 77}, {"atoms": "Si2–Ge4", "group": "GeH₃", "length_ang": 2.392, "bond_order": 0.96, "charge": 0.23, "angle_from_the_leaving_atom": 88}, {"atoms": "Si2–F6", "group": "F", "length_ang": 1.75, "bond_order": 0.42, "charge": -0.63, "hydrogen_bonds_accepted": 1, "angle_from_the_leaving_atom": 176}], "other_changing_bonds": [{"atoms": "H5–H21", "length_ang": 1.016, "bond_order": 0.41}, {"atoms": "F7–H20", "length_ang": 1.269, "bond_order": 0.3}, {"atoms": "O8–H20", "length_ang": 1.106, "bond_order": 0.54}, {"atoms": "O8–H21", "length_ang": 1.229, "bond_order": 0.42}]}, "the products' complex"], "barrier_at_25_C_kJ_per_mol": {"ωB97M-V": 115.6, "PBE0-D3(BJ)": 108.7, "r²SCAN-D4": 95.6, "LC-ωPBE-D3(BJ)": 117.8, "ωB97M-V in C-PCM": 121.6}}, "net_reaction": {"about": "That bond's reaction with the neutral reagent, between separate molecules in the continuum with no explicit water, each at 1 mol/L but for water, which is pure. Against eight measured equilibria, ωB97M-V's net reactions are 28 kJ/mol (109%) too favourable for the four in which HF replaces a borate's OH, and 6 (47%) off on average for the rest. Against the NBS tables (Wagman et al., J. Phys. Chem. Ref. Data 11, Suppl. 2, 1982), ωB97M-V in SMD hydrates a lone HF 14 kJ/mol (43%) too weakly, and a water 4 kJ/mol (16%) too strongly, which by itself makes the side with HF too high.", "smiles": "F + [SiH3][SiH]([SiH3])[GeH3] >> F[Si]([SiH3])([SiH3])[GeH3] + [H][H]", "free_energy_at_25_C_kJ_per_mol": {"ωB97M-V": -67.3, "PBE0-D3(BJ)": -57.5, "r²SCAN-D4": -72.3, "LC-ωPBE-D3(BJ)": -61.5, "CCSD(T)": -64.0, "ωB97M-V in C-PCM": -71.0}, "energy_without_thermal_terms_by_ωB97M-V_kJ_per_mol": -62.5}, "starts_in_the_search": 9996, "series": ["Si–H, with SiH₃ or GeH₃ on the centre, in which what changes is the number of GeH₃ groups on the centre", "Si(GeH₃)(SiH₃)₂–H with each etchant"], "structures_ang": {"the separate cluster": ["Si 1.627 1.515 -0.111", "Si -0.474 0.474 -0.096", "Si -0.843 -0.536 1.988", "Ge -0.568 -1.183 -1.822", "H 1.716 2.557 0.947", "H 2.687 0.503 0.139", "H 1.893 2.158 -1.426", "H -1.531 1.496 -0.341", "H -0.797 0.468 3.085", "H -2.167 -1.211 2.024", "H 0.210 -1.555 2.241", "H 0.528 -2.243 -1.591", "H -0.344 -0.548 -3.210", "H -1.937 -1.895 -1.826"], "the reactants' complex": ["Si 3.346 -0.732 0.065", "Si 1.189 0.160 0.272", "Si 1.199 2.418 -0.356", "Ge 0.471 -0.025 2.548", "H 0.259 -0.608 -0.593", "F -1.757 1.424 -2.062", "F -1.112 -0.402 -3.273", "O -2.634 0.845 0.360", "O -2.389 -1.867 0.679", "O -1.544 -2.708 -1.869", "H 3.372 -2.164 0.467", "H 4.286 0.016 0.942", "H 3.839 -0.634 -1.336", "H 1.413 2.578 -1.819", "H -0.068 3.093 0.024", "H 2.314 3.106 0.351", "H -0.724 0.909 2.834", "H 0.036 -1.472 2.870", "H 1.616 0.359 3.509", "H -1.422 0.498 -2.679", "H -2.273 1.091 -0.530", "H -2.078 1.312 1.002", "H -2.449 -0.882 0.601", "H -1.689 -2.023 1.331", "H -1.380 -1.877 -2.365", "H -1.822 -2.415 -0.973"], "saddle 1": ["Si 0.216 -0.664 2.391", "Si 0.136 -0.470 0.046", "Si 1.508 -1.968 -1.148", "Ge -2.071 -0.226 -0.870", "H -0.592 -2.712 0.494", "F 0.855 1.040 -0.259", "F -2.794 -3.386 1.315", "O 0.575 1.789 -3.091", "O -0.931 3.346 0.159", "O 2.763 2.449 1.410", "H 1.057 -1.820 2.794", "H -1.149 -0.840 2.946", "H 0.808 0.576 2.963", "H 2.194 -2.910 -0.227", "H 2.537 -1.190 -1.889", "H 0.704 -2.747 -2.125", "H -2.413 -1.409 -1.794", "H -2.131 1.078 -1.695", "H -3.126 -0.142 0.248", "H -1.363 -2.911 0.779", "H 0.854 1.681 -2.167", "H -0.375 1.598 -3.064", "H -0.214 2.699 0.059", "H -1.657 2.965 -0.359", "H 2.165 1.988 0.797", "H 2.444 2.185 2.287"], "the products' complex": ["Si -2.668 1.353 0.669", "Si -0.374 1.433 0.181", "Si 0.311 2.081 -1.965", "Ge 1.111 0.146 1.552", "H 3.128 2.828 0.031", "F -0.762 -0.293 -0.744", "F -0.051 2.953 0.968", "O -1.620 -2.543 0.407", "O 1.063 -1.969 -1.916", "O 0.884 -3.684 0.364", "H -3.153 2.528 1.448", "H -3.479 1.288 -0.580", "H -3.000 0.135 1.461", "H -0.814 1.953 -2.935", "H 1.412 1.213 -2.465", "H 0.792 3.490 -2.037", "H 0.362 -0.978 2.308", "H 1.831 1.000 2.626", "H 2.215 -0.551 0.723", "H -1.957 -2.316 1.287", "H 3.191 2.092 -0.154", "H 1.412 -3.229 1.038", "H 1.115 -2.628 -1.192", "H 0.437 -1.303 -1.563", "H -0.029 -3.322 0.480", "H -1.356 -1.679 0.008"], "saddle 2": ["Si 2.503 -1.627 -0.342", "Si 0.952 -0.155 -1.287", "Si -1.324 -0.583 -0.956", "Ge 0.987 -1.334 -3.497", "H 1.393 1.132 -1.885", "F 0.962 0.931 0.446", "F -3.938 0.783 2.772", "O -0.731 2.937 0.766", "O -1.696 1.676 2.986", "O 0.229 -0.231 2.698", "H 3.744 -1.676 -1.168", "H 1.927 -3.001 -0.351", "H 2.912 -1.324 1.056", "H -1.838 -0.319 0.414", "H -2.134 0.242 -1.897", "H -1.608 -2.010 -1.278", "H 2.297 -1.114 -4.319", "H 0.837 -2.888 -3.465", "H -0.135 -0.892 -4.492", "H -2.993 1.150 2.848", "H -0.078 2.216 0.571", "H -1.337 2.942 0.010", "H -1.446 2.209 2.187", "H -1.025 0.943 2.992", "H 0.962 -0.178 3.330", "H 0.577 0.168 1.860"], "intermediate 1": ["Si 2.509 -1.622 -0.340", "Si 0.962 -0.121 -1.248", "Si -1.314 -0.597 -0.984", "Ge 1.020 -1.305 -3.477", "H 1.403 1.150 -1.880", "F 0.959 0.926 0.430", "F -3.960 0.789 2.795", "O -0.764 2.934 0.768", "O -1.711 1.667 2.995", "O 0.214 -0.242 2.702", "H 3.731 -1.695 -1.191", "H 1.905 -2.984 -0.333", "H 2.958 -1.326 1.050", "H -1.891 -0.274 0.350", "H -2.113 0.148 -1.999", "H -1.545 -2.048 -1.232", "H 2.348 -1.091 -4.276", "H 0.857 -2.860 -3.481", "H -0.073 -0.844 -4.498", "H -3.012 1.149 2.864", "H -0.106 2.225 0.564", "H -1.380 2.930 0.020", "H -1.465 2.199 2.195", "H -1.044 0.932 2.997", "H 0.943 -0.194 3.338", "H 0.569 0.156 1.869"], "saddle 3": ["Si -1.558 0.859 -0.652", "Si 0.726 0.459 -0.340", "Si 1.961 2.238 0.543", "Ge 1.593 -1.733 0.072", "H 0.177 0.512 1.452", "F 1.253 0.523 -2.008", "F -1.898 -2.701 1.744", "O -0.999 -0.798 2.844", "O 0.629 2.845 -3.393", "O -1.932 -3.123 -0.848", "H -1.957 0.857 -2.089", "H -2.404 -0.135 0.055", "H -1.888 2.202 -0.098", "H 2.827 1.762 1.657", "H 1.048 3.277 1.093", "H 2.847 2.903 -0.456", "H 1.094 -2.735 -0.998", "H 1.250 -2.312 1.457", "H 3.135 -1.701 -0.053", "H -1.425 -1.673 2.317", "H -0.358 -0.097 2.065", "H -1.744 -0.241 3.124", "H 0.861 2.005 -2.949", "H -0.330 2.791 -3.521", "H -1.014 -3.035 -1.145", "H -1.895 -2.946 0.128"]}, "run_times": ["search by a learned potential (OrbMol-v2) plus a model of solvation (26 atoms): 743 s on 32 vCPUs (AMD EPYC).", "convergence of saddles, with the descents to their ends, by B3LYP-D4 in C-PCM water, in PySCF, 3 runs (26 atoms): 526 to 1,574 s each on 8 vCPUs (AMD EPYC).", "relaxation of the lowest candidates by B3LYP-D4 in C-PCM water, in PySCF, 3 runs (26 atoms): 420 to 527 s each on 8 vCPUs (AMD EPYC).", "vibrations by B3LYP-D4 in C-PCM water, in PySCF, 8 runs (14 to 26 atoms): 124 to 1,113 s each on 16 vCPUs (AMD EPYC, Intel Xeon).", "search by a learned potential (OrbMol-v2) plus a model of solvation, 3 runs (12 to 14 atoms): 27 to 333 s each on 16 vCPUs (AMD EPYC).", "relaxation of the lowest candidates by B3LYP-D4 in C-PCM water, in PySCF, 5 runs (2 to 14 atoms): 12 to 144 s each on 4 vCPUs (AMD EPYC, Intel Xeon).", "vibrations by B3LYP-D4 in C-PCM water, in PySCF, 3 runs (2 to 12 atoms): 4 to 189 s each on 4 vCPUs (AMD EPYC).", "search by a learned potential (OrbMol-v2) plus a model of solvation, 2 runs (2 atoms): 11 to 13 s each on 4 vCPUs (AMD EPYC).", "def2-TZVPD single points in PySCF, in four functionals in SMD water, and in ωB97M-V also in C-PCM and a vacuum, 11 runs (2 to 26 atoms): 5 to 967 s each on 4 vCPUs (AMD EPYC, Intel Xeon)."]}